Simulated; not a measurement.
{"formula": "CaZn2Sb2", "space_group": "P-3m1", "property": "surface energy and band edges", "of": {"face": "(1 0 -1 1)", "termination": "Zn, with Sb at 0.76 Å beneath it as cut"}, "method": {"name": "r²SCAN+rVV10 on a slab, with HSE06 for the band edges that are marked so", "program": "dft", "known_error": "In our tests on ten faces, ionisation energies were on average 0.4 eV off in HSE06 and 0.8 in r²SCAN, and up to 1.1 and 1.7 too low (MgO), and seven faces' affinities 0.3 and 0.4 eV off on average, and up to 0.9 and 1.2; the surface energy is untested."}, "notes": ["The cut breaks 5.4 Ca–Sb (3.19 Å) and 5.4 Zn–Sb (2.68 Å) bonds per nm², besides 10.8 Ca–Zn (3.74 Å) and 2.7 Zn–Zn (3.21 Å) contacts, for the two new faces together.", "The slab is bare and stoichiometric. A learned potential (PET-OMat) chose its cut and starting positions, from which r²SCAN+rVV10 relaxed it, with its middle held. A reconstruction may have been missed.", "The remaining notes are on the crystal's structure and ground state.", "With spin–orbit coupling a gap in r²SCAN+rVV10 is usually too narrow, so it needn't be nearer the real one than the gap without."], "caution": "Some of these results are doubtful; see the notes after them.", "structure": {"cell": {"a": 4.42, "c": 7.413}, "sites": [["Ca", "1a", 0, 0, 0], ["Zn", "2d", "1/3", "2/3", 0.3684], ["Sb", "2d", "1/3", "2/3", 0.7422]], "relaxed_in": "r²SCAN+rVV10", "starting_structure": "a measured one from the Crystallography Open Database", "slab": {"atoms": 35, "thickness_A": 23.8, "surface_cell": {"a": 4.42, "b": 8.63, "gamma": 75.2}}}, "values": {"surface_energy_J_per_m2": 0.48, "ionisation_energy_eV": 3.85, "electron_affinity_eV": 3.69, "ionisation_energy_hse06_eV": 3.93, "electron_affinity_hse06_eV": 3.42, "gap_at_face_eV": 0.15, "tensile_surface_stress_averaged_over_directions_N_per_m": 0.3, "outer_atoms_move_out_from_slab_middle_A": {"Zn": -0.69}}, "ground_state": {"method": "r²SCAN+rVV10", "program": "dft", "energy_above_hull_meV_per_atom": 0, "magnetic_order": "none"}, "notes_on_the_results": {"notes": ["The values leave out spin–orbit coupling, which takes the crystal's gap from 0.15 to 0.00 eV, and can move both band edges. If it inverts the bands, the real face may have states that cross the gap.", "The remaining notes are on the crystal's structure and ground state.", "In r²SCAN+rVV10, a gap as narrow as this crystal's is often half the real one, or less."]}, "run_times": {"this_property": ["The learned potential PET-OMat, first guess at the structure, which DFT may not use (5 atoms): 10 s on 4 vCPUs (AMD EPYC).", "The learned potential PET-OMat, screening and relaxations of candidate slabs, 3 runs (at most 128 atoms): from 40 s (1 face) to 3.2 min (12 faces) on 16 vCPUs, summing to 4.6 min.", "r²SCAN+rVV10 relaxation in a fixed cell (10 atoms, 25 k-points, cell with vacuum, 5 steps): 14 s on 4 vCPUs (AMD EPYC).", "r²SCAN+rVV10 relaxation in a fixed cell, 7 runs (cell with vacuum): from 8 s (15 atoms, 25 k-points, 2 steps) to 88 s (80 atoms, 9 k-points, 5 steps) on 16 vCPUs (AMD EPYC), summing to 4.5 min.", "r²SCAN+rVV10 single point, 4 runs: from 8 s (5 atoms, 245 k-points) to 18 s (5 atoms, 280 k-points) on 4 vCPUs (AMD EPYC), summing to 53 s.", "r²SCAN+rVV10 single point, 4 runs: from 9 s (10 atoms, 156 k-points) to 59 s (60 atoms, 12 k-points, cell with vacuum) on 16 vCPUs (AMD EPYC), summing to 1.8 min.", "r²SCAN+rVV10 single point, 3 runs (cell with vacuum): from 8 s (10 atoms, 16 k-points) to 44 s (25 atoms, 8 k-points) on 4 vCPUs (AMD EPYC), summing to 70 s.", "r²SCAN+rVV10 single point, 5 runs (cell with vacuum): from 13 s (30 atoms, 8 k-points) to 72 s (80 atoms, 12 k-points) on 16 vCPUs (AMD EPYC), summing to 3.0 min.", "r²SCAN+rVV10 single point with band energies, 4 runs (cell with vacuum): from 10 s (15 atoms, 49 k-points, bands at 16 k-points) to 2.9 min (80 atoms, 12 k-points, bands at 14 k-points) on 16 vCPUs (AMD EPYC), summing to 5.4 min.", "HSE06 single point (5 atoms, 144 k-points): 12 s on 16 vCPUs (AMD EPYC).", "HSE06 single point with band energies (5 atoms, 144 k-points, bands at 4 k-points): 19 s on 16 vCPUs (AMD EPYC).", "r²SCAN+rVV10 single point with band energies, 2 runs (5 atoms, bands at 1 k-point): 6 s (144 k-points) and 6 s (196 k-points) on 4 vCPUs (AMD EPYC).", "HSE06 single point, 4 runs (cell with vacuum): from 12 s (10 atoms, 16 k-points) to 3.2 min (60 atoms, 4 k-points) on 16 vCPUs (AMD EPYC), summing to 6.2 min.", "Together these used 7.1 vCPU-hours.", "These runs were for 4 cuts of its faces together."]}}